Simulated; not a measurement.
{"material": "A free film of rutile (P4₂/mnm) GeO2 with (101) faces, 6 layers of cations thick, at +2% biaxial strain, bare", "series": ["A free film of rutile (P4₂/mnm) GeO2 with (101) faces, 6 layers of cations thick, bare. What changes is the strain.", "A free film of a compound in the phase rutile (P4₂/mnm) with (101) faces, 6 layers of cations thick, at +2% biaxial strain, bare. What changes is the compound."], "method": "Plane-wave PAW DFT in VASP 6.6.1, with static nuclei and a 600 eV cutoff, on a neutral periodic film of Ge12O24 with 14 Å of vacuum and a dipole correction. It was cut from the crystal's r²SCAN+rVV10 structure (indexed on a cell of 4.404, 4.404 and 2.875 Å at 90.0°, 90.0° and 90.0°), with a face of 4.492 × 5.364 Å at 90.0°. Energies are on a 2×3 k-mesh that is shifted off Γ. Levels are on a 4×4 one with Γ, which can miss a band's edge, and so are HSE06's energies, as differences from r²SCAN+rVV10's. One-shot HSE06 is HSE06's energy and levels on r²SCAN+rVV10's orbitals, without self-consistency. There is no vibrational energy, substrate or electrode. The learned potential PET-MAD, with an electrostatic term of ours, relaxed 337 arrangements of a face on 1 cut between the layers of cations, with the inside held, and then 20 whole films. It also relaxed 3 starts made from the forms that like films take at another thickness or strain, in a smaller cell or in a like compound. With steps from PET-MAD, r²SCAN+rVV10 relaxed 4 structures, and this is the lowest that keeps the phase. The others ended +0.05, +0.07 and +0.13 eV from it. No larger cell was searched, and no other phase unless this film or a like one fell into it. Every atom was free, with no symmetry. The other functionals' values are single points on that structure and on its crystal's. By our own marks, a film keeps its phase if at most a twentieth of its middle layers' bonds break, as few are new, and as vectors they lie within 0.35 Å of the crystal's on average. A bond that moves by over 1.2 Å counts as broken.", "known_errors": ["r²SCAN+rVV10's bare surface energies, as means over Wulff shapes, against 17 measured on oxides, nearly all by calorimetry on powders: 28% off on average (our mark is 25%), and 7 are too large in size; the changes between them are 79% off (mark 50%), and 37 of 49 go the right way. This missed our marks. The measurements disagree too: monoclinic ZrO2 has 3.45 J/m² by its heat of solution (Radha et al., 2009), and 1.93 by that of adsorbing water (Drazin and Castro, 2015).", "r²SCAN+rVV10's shifts of the outer atoms, against 18 from diffraction on TiO2, Al2O3, MgO and ZnO: 64% off on average (our mark is 40%), and 12 are too large in size; 16 of 18 have the right sign. This missed our marks.", "The crystals' ionisation energies in HSE06, one-shot or self-consistent, against 9 from photoemission on oxides and GaN: 7% off on average (our mark is 10%), and 3 are too large in size; the changes between them are 71% off (mark 50%), and 24 of 27 go the right way. This missed our marks.", "A search with twice the effort, from another seed, found a lower form, by over 0.02 J/m², in 0 of 40 bare films that keep their phase. The largest gain was 0.00 J/m², or 0% of their mean surface energy.", "The records give the forms so found, but a film with no such start may have missed as much.", "In PBEsol, Quantum ESPRESSO's energies for each area differ from VASP's by 1.1% on average, in 82 of our bare films.", "On average over the 15 of our bare GeO2 films that had both, one-shot HSE06 differs from self-consistent HSE06 by 0.5% in the energy for each area, +0.01 eV (+0.1%) in the ionisation energy and -0.02 eV (-0.6%) in the gap."], "thickness_at_the_crystal's_density_nm": 1.43, "r²SCAN+rVV10_phase": "Of the 36 bonds that its middle has as cut, it has broken 0, and it has made 0 new. As vectors they lie 0.10 Å from the crystal's. The coordination there is 5.9. So it keeps its phase.", "energies": {"about": "The film's energy over that of its crystal under the same strain, for the area of its two faces, so it's their mean.", "surface_energy_J_per_m2": {"r²SCAN+rVV10": 1.875, "r²SCAN": 1.603, "PBEsol": 1.392, "LDA": 1.704, "one-shot HSE06": 1.401, "spread_as_percent_of_the_main_value": 26}, "the_compound's_usual_phase": "rutile (P4₂/mnm)", "the_film's_energy_over_that_phase's_crystal_meV_per_cation": {"r²SCAN+rVV10": 499.4, "r²SCAN": 422.4, "PBEsol": 362.0, "LDA": 468.0, "one-shot HSE06": 379.3}, "its_own_crystal's_part_of_that_meV_per_cation": {"r²SCAN+rVV10": 29.3, "r²SCAN": 20.7, "PBEsol": 13.1, "LDA": 40.8, "one-shot HSE06": 28.1}}, "r²SCAN+rVV10_stress": {"about": "The film's stress beyond its crystal's, as the mean of its two faces. It's positive where a face would shrink, and x is along the cell's first axis.", "surface_stress_N_per_m": {"xx": 0.01, "yy": -6.86, "xy": 0.0}, "the_crystal's_own_GPa": {"xx": 7.24, "yy": 8.74, "xy": 0.0}}, "levels_eV": {"the_top's_vacuum_over_the_bottom's": {"r²SCAN+rVV10": 0.0, "r²SCAN": 0.0, "PBEsol": 0.0, "LDA": 0.0}, "about_the_edges": "Against the vacuum beside each face. The film's own edges are its last filled and first empty levels, wherever in the film they lie. The crystal's edges are those of the bulk, placed by the mean potential at the middle layers' cations, so they leave out surface states and confinement.", "the_film's_own_edges": {"r²SCAN+rVV10": {"top": {"ionisation_energy": 8.77, "electron_affinity": 6.08}, "bottom": {"ionisation_energy": 8.77, "electron_affinity": 6.08}, "gap": 2.69}, "one-shot HSE06": {"top": {"ionisation_energy": 9.67, "electron_affinity": 5.79}, "bottom": {"ionisation_energy": 9.66, "electron_affinity": 5.79}, "gap": 3.88}}, "the_crystal's_edges": {"r²SCAN+rVV10": {"top": {"ionisation_energy": 8.63, "electron_affinity": 6.42}, "bottom": {"ionisation_energy": 8.63, "electron_affinity": 6.41}, "gap": 2.21}, "one-shot HSE06": {"top": {"ionisation_energy": 9.53, "electron_affinity": 6.11}, "bottom": {"ionisation_energy": 9.53, "electron_affinity": 6.11}, "gap": 3.41}}}, "r²SCAN+rVV10_structure": {"about": "Coordinations are Hoppe's effective ones, with their weighted bond lengths. An anion's charge is Bader's, with its hydrogens'. A face's anions are those down to 1.2 Å under its outer layer of cations.", "space_group_within_0.05_A": "P2_1", "its_cut_leaves_two_like_faces": true, "the_crystal": {"coordination": 5.9, "bond_A": 1.899, "bader_charge_e": 2.57, "anions": ["4 O on 3 cations at 1.90 Å, -1.29 e"]}, "layers_of_cations_from_the_top": {"coordination": [4.7, 5.9, 5.9, 5.9, 5.9, 4.7], "bond_A": [1.833, 1.903, 1.901, 1.901, 1.903, 1.833], "bader_charge_e": [2.45, 2.56, 2.57, 2.57, 2.56, 2.45]}, "spacings_between_them_A": [2.364, 2.379, 2.39, 2.379, 2.364], "their_changes_from_the_crystal's_percent": [-0.5, 0.1, 0.5, 0.1, -0.5], "each_face's_anions_and_any_foreign_ones_inside": {"top": ["2 O on 2 cations at 1.77 Å, -1.18 e", "2 O on 3 cations at 1.91 Å, -1.26 e"], "bottom": ["2 O on 2 cations at 1.77 Å, -1.18 e", "2 O on 3 cations at 1.91 Å, -1.26 e"]}, "cell_A": [[4.492, 0.0, 0.0], [0.0, 5.364, 0.0], [0.0, 0.0, 28.0]], "fractional_positions": {"O": "0.1308 0.6647 0.7493; 0.1521 0.1638 0.7470; 0.7356 0.1628 0.6886; 0.7911 0.6596 0.6813; 0.2561 0.4215 0.6562; 0.2264 0.9210 0.6554; 0.7052 0.8965 0.6007; 0.7830 0.3924 0.6001; 0.2953 0.1473 0.5709; 0.2005 0.6462 0.5680; 0.6964 0.5962 0.5159; 0.7985 0.0908 0.5157; 0.2985 0.8593 0.4843; 0.1963 0.3541 0.4841; 0.7004 0.3039 0.4320; 0.7953 0.8028 0.4291; 0.2829 0.5579 0.3999; 0.2051 0.0537 0.3993; 0.7264 0.0294 0.3446; 0.7561 0.5289 0.3438; 0.2911 0.2907 0.3187; 0.2356 0.7875 0.3114; 0.6521 0.7866 0.2530; 0.6308 0.2857 0.2507", "Ge": "0.0125 0.9159 0.7126; 0.0258 0.4122 0.7116; 0.5022 0.1704 0.6317; 0.9947 0.6740 0.6236; 0.4990 0.8772 0.5429; 0.9970 0.3650 0.5425; 0.4971 0.5853 0.4575; 0.9990 0.0729 0.4571; 0.4946 0.2763 0.3764; 0.0022 0.7800 0.3683; 0.5258 0.5380 0.2884; 0.5124 0.0344 0.2874"}}, "run_times": ["a crystal's r²SCAN+rVV10 relaxation in VASP, with steps from PET-MAD, 2 runs (6 atoms): 347 to 381 s each on 16 vCPUs (AMD EPYC).", "a search of the faces with the learned potential PET-MAD, 2 runs (36 atoms): 108 to 259 s each on 16 vCPUs (AMD EPYC).", "a film's r²SCAN+rVV10 relaxation in VASP, with steps from PET-MAD, 4 runs (36 atoms): 597 to 1,055 s each on 16 vCPUs (AMD EPYC, Intel Xeon).", "relaxations with the learned potential PET-MAD (36 atoms): 29 s on 8 vCPUs (Intel Xeon).", "a film's single points in VASP, in r²SCAN+rVV10, r²SCAN, PBEsol and the LDA, with Bader's charges by critic2 (36 atoms): 943 s on 16 vCPUs (AMD EPYC).", "a film's one-shot HSE06 single point in VASP, after one in r²SCAN+rVV10 (36 atoms): 1,250 s on 16 vCPUs (AMD EPYC).", "a crystal's single points in VASP, in r²SCAN+rVV10, r²SCAN, PBEsol and the LDA, with Bader's charges by critic2, 2 runs (6 atoms): 152 to 162 s each on 8 vCPUs (AMD EPYC, Intel Xeon).", "a crystal's one-shot HSE06 single point in VASP, after one in r²SCAN+rVV10, 3 runs (6 atoms): 217 to 307 s each on 16 vCPUs (AMD EPYC, Intel Xeon).", "a crystal's single points in VASP, in r²SCAN+rVV10, r²SCAN, PBEsol and the LDA, with Bader's charges by critic2 (6 atoms): 267 s on 16 vCPUs (AMD EPYC)."]}